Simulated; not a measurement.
{"formula": "RbSr2CdF8", "space_group": "Pmmm", "property": "magnetic ground state among collinear orders", "method": {"name": "r²SCAN", "program": "dft", "known_error": "On insulators without a U in our tests, it told rightly whether a magnet has a net moment or is an antiferromagnet in 124 of 135, missed measured ordered moments by 0.4 μB on average, and gave an order to 9 of 22 that really have none. Its competing phases and elements may have used any of our builds. Put on one zero, their energies agreed within 0.13 meV per atom in nine of ten, but about one magnetic run in fifty ended in another state."}, "notes": ["The moments are spins alone, and a site's is that within a sphere whose radius is about 0.4 of its atom's shortest bond.", "A label such as F1 counts that element's sites, in the structure's order.", "Where the moments lie on non-metals, the gap in r²SCAN can be far narrower than a hybrid functional's."], "caution": "Some of these results are doubtful; see the notes after them.", "structure": {"cell": {"a": 3.991, "b": 5.746, "c": 8.657}, "sites": [["Rb", "1a", 0, 0, 0], ["Sr", "2t", 0.5, 0.5, 0.2813], ["Cd", "1c", 0, 0, 0.5], ["F", "2o", 0.5, 0.3328, 0], ["F", "2p", 0.5, 0.233, 0.5], ["F", "4u", 0, 0.2473, 0.28]], "relaxed_in": "r²SCAN", "starting_structure": "a calculated one from the Alexandria database"}, "values": {"magnetic_order": "antiferromagnetic", "kind_of_order_is_decided_in_this_method": false, "net_moment_μB_per_formula_unit": 0.0, "site_moments_μB": {"F1": [0.47, -0.47]}, "list_of_orders": [{"order": "the ground state's order (spins opposed in none of the F1–F1 pairs at 3.83 Å, all at 3.99 Å and none at 8.66 Å)", "energy_meV_per_magnetic_atom": -0.5}, {"order": "spins opposed in none of the F1–F1 pairs at 3.83 Å, all at 3.99 Å and all at 8.66 Å", "energy_meV_per_magnetic_atom": -0.5}, {"order": "spins opposed in all of the F1–F1 pairs at 3.83 Å, none at 3.99 Å and all at 8.66 Å", "energy_meV_per_magnetic_atom": -0.2}, {"order": "spins opposed in all of the F1–F1 pairs at 3.83 Å, none at 3.99 Å and none at 8.66 Å", "energy_meV_per_magnetic_atom": -0.2}, {"order": "parallel spins", "energy_meV_per_magnetic_atom": 0}]}, "ground_state": {"method": "r²SCAN", "program": "dft", "energy_above_hull_meV_per_atom": 70}, "notes_on_the_results": {"notes": ["By their coarse meshes of k-points, the list's energies can be several meV off.", "The lowest orders that were compared lie within 1 meV per magnetic atom of each other, so in this method the crystal would order only below about 10 K, if at all, unless other pairs of spins couple more strongly.", "The crystal's relaxation began in space group P2/m with 12 atoms in the primitive cell, and ended within 0.03 Å of the higher symmetry of space group Pmmm.", "The magnetic order is undecided, since the lowest states are too close to rank with confidence. One of them has a net moment of 1.0 μB per formula unit, and the values are for another. Spins are parallel out to 3.82 Å, and opposed in all of the F1–F1 pairs at 3.99 Å and in all at 4.43 Å. The spins form alternating (100) layers, 4.0 Å apart.", "This is the lowest state found from 17 collinear starts. The list's distances and energies, per magnetic atom, are from rougher runs with fewer k-points, on the structure relaxed from parallel spins. With the two compared states relaxed and with the full k-points, this state lies 0.5 meV per magnetic atom below parallel spins. The gap depends on the order: in r²SCAN and on the same k-points, another state, with a net moment of 1.0 μB per formula unit, has a gap that is 0.18 eV narrower. The list leaves out further states, from −0.1 up. The atoms that count as magnetic here are 1/4 of the F."]}}